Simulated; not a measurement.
{"film": "amorphous InGaZnO₄", "defect": "one F in place of an O", "series": "F atoms in place of O in amorphous InGaZnO₄, from site to site", "method": "Plane-wave PAW DFT in our DFT code, at the one k-point (¼, ¼, ¼) and at the film's own fixed lattice. r²SCAN found the structures, with the middle of a smooth cutoff at 330 eV in the searches and then at 540 eV. HSE06, DD-PBE0 and HISS are single points at those structures, at 510 eV. DD-PBE0 has 1/ε∞ = 0.276 of exact exchange, by the film's calculated ε∞, and HISS is a double range-separated hybrid. An even number of electrons was relaxed without spin, and then tested for a lower magnetic state in r²SCAN, but not in the hybrids. \"HSE06, relaxed\" is no single point, but has each structure converged again in HSE06. At each charge DFT relaxed starting structures about the site. Where a first round of those gave a form of the wanted sort, with an even number of electrons, a learned potential proposed more. The lowest form of that sort was taken, which needn't be the lowest in the cell. Where hops were searched, it then settled, step by step, into any lower minimum that it reaches with its charge kept, either over less than 0.2 eV or, if that minimum is no hop away, by a way no higher than its lowest hop. The film wasn't annealed about it. At +1 it's the ion F⁻ at the chosen O's site, or within 2.5 Å of it. At −1, r²SCAN searched for a form that traps two further electrons on metals, of which one lies within 4.2 Å of that site or of the ion. Where there is none, or the level (+1/−1) lies over the conduction edge, it's a shallow donor as far as this search shows, and any such trap is at most metastable. Its starts had the ion at or beside its site, so that form and level are for an ion that has had no time to diffuse away. Parting into a neutral vacancy and a distant ion is often lower, and is estimated apart, where both were calculated. That adds the vacancy's formation energy to that of the added ion that is its cell's lowest in r²SCAN, with no interaction or barrier. Charge 0 wasn't searched, since all three traps of one electron that we tested gave it to the band in a larger cell. A formation energy has the Fermi level at the same method's conduction edge, counts F from ½F₂ and O from ½O₂ at rest, and has Kumagai and Oba's correction for a charge's images. A level (q/q′) is the Fermi level at which those charges' lowest forms tie. Unless they say otherwise, levels are counted from the same method's conduction edge in the perfect cell, with its atoms at rest, so a positive one is in the band. The valence edge is that cell's highest filled level, and a level under it means that the holes would rather be in the band. Two charges' forms may lie at different places, and what is calculated from both then includes the energy of that move. The edges are from a 2×2×2 mesh through Γ. Electrons that spread over more than a quarter of the atoms are the band's, and give no value. Atoms' charges and spins, lengths and harmonic wavenumbers are r²SCAN's, the last with all but the defect's own atoms held. A free energy adds the ideal gases, those atoms' modes and an O₂'s spin states, less the chosen O's three modes for each O of the film that those atoms include or replace, and no other change in the film's vibrations or edges. To see whether the glass itself had relaxed, each of r²SCAN's forms was undone and relaxed, which can miss a gain. A form one hop away wasn't, and may include one. It's the end of a hop that was recorded, and others may end lower. In, Ga and Zn count as bonded to O, F or N within 2.65, 2.35 and 2.5 Å, and to Cl within 0.35 more. Two anions are bonded within 2.1 Å, or 2.3 with Cl. A metal's count of O leaves out an added O₂. Its bond to O is broken or made if it passes that length by 0.15 Å on both sides. Coordinates are in Å from the middle of the defect's anions, or from the O that has most of a lone hole, as are a form's distances to the chosen site and to other forms. The film's change leaves out any atom that is added or taken out, with its bonds.", "film's_making": "The film is modelled by 8 cubic, periodic and stoichiometric cells of 168 atoms, with no surface and no hydrogen of their own. A learned potential cooled each from a melt, at 10 K/ps from 1,900 to 700 K, at no pressure. r²SCAN relaxed the cells to zero pressure, though a cube keeps a shear stress of about 1 GPa, and aged them: it put a vacancy (neutral, and +2) or a proton at each O, or a hydride beside each metal atom, relaxed, undid that and relaxed again, and kept any form that was over 0.04 eV lower with no O–O or metal–metal bond. A wider search can still find lower ones. A sputtered or ALD film isn't made so, and its structure may differ.", "known_errors": "At 30 sites of ten such defects in three compositions, r²SCAN's search was repeated with up to twice the starts and other random shakes. Of their 55 forms, 51 kept their energy within 0.05 eV. The other four differed by 0.3 to 0.5 eV (20 to 35% of r²SCAN's mean gap), two each way, so a search can miss a lower form. The two that fell were among the five traps beside F or Cl, so the level (+1/−1) may well be too high, there by 0.15 eV. In cells four times as large, relaxed again in r²SCAN at the lower cutoff and with no new search, 55 formation energies moved by 0.13 eV, and 39 levels by 0.12 (root mean squares; both about 9% of that gap). Those of charged added O, of two holes and of two trapped electrons moved by up to 0.5. At the same structures, 16 r²SCAN levels differed in VASP by 0.04 eV, and 47 formation energies by 0.08 (root mean squares; 3 and 6% of that gap). From each method's conduction edge, 27 two-electron levels of added O, and of N, F or Cl in an O's place, lay on average 0.60 eV higher in r²SCAN than in the RPA with G₀W₀'s edge, and 0.42 higher in HSE06 (20 and 14% of G₀W₀'s gap). DD-PBE0's and HISS's differed from the RPA's by 2 and 4% of it (root mean squares).", "lab_check": "No energy or level of this defect in an amorphous film was compared with a measurement, so those and their trends with composition are unchecked. In crystals, the enthalpies of making ZnF₂ and GaF₃ from their metals' oxides and F₂, with O₂ given off, were compared with measured ones, at 298 K and with r²SCAN's harmonic modes. HSE06's were 2.5% off (0.05 eV for each F; a root mean square), within our bar of 0.2 eV, r²SCAN's and DD-PBE0's 3%, and HISS's 6%. In crystalline In₂O₃ and ZnO, r²SCAN's search found no form that traps further electrons. That agrees with measured films of In₂O₃ and (Mg,Zn)O, in which F is a shallow donor, though most of their F gives no carrier. HSE06's gap of amorphous InGaZnO₄ is 21% under measured ones, and DD-PBE0's and HISS's are 8 to 9% over.", "cell": {"atoms": "In24 Ga24 Zn24 O96", "side_Å": 12.85, "film's_density_g/cm³": 5.84}, "site": "cell 7, site 114 (InGa2Zn), an O that was chosen at random, apart from its cell's others", "that_O_in_the_perfect_film": {"its_metals_(and_how_many_O_each_has)": "Ga at 1.88 Å (4 O), Zn at 2.06 Å (6 O), Ga at 2.15 Å (5 O), In at 2.18 Å (5 O)", "Bader_charge_e": -1.29, "electron's_potential_energy_over_the_mean_at_O_eV": -0.35, "atoms_within_3.5_Å_of_it_xyz": "O 0.00 0.00 0.00; Ga -0.52 -1.25 -1.30; Zn 1.11 1.23 -1.22; Ga -1.86 0.95 -0.48; In 0.38 -0.17 2.14; O -0.05 -0.01 -2.66; O -2.30 -0.87 -1.04; O -0.81 2.42 -0.96; O -0.10 -2.20 1.82; O -2.30 1.16 1.29; O 1.83 2.46 0.33; O 2.77 0.14 -1.95; O 0.32 2.08 2.67; O 0.23 -2.63 -2.19; O 2.43 -0.01 2.49; Zn 0.11 3.46 0.43"}, "cell's_gap_eV": {"r²SCAN": 1.25, "HSE06": 2.35, "DD-PBE0": 3.3, "HISS": 3.25, "HSE06, relaxed": 2.42}, "calculated_static_permittivity_in_the_correction": 13.1, "charges": [{"charge": "+1", "starting_structures": "26", "it_is": "a fluoride ion", "its_anions": [{"atom": "F", "its_metals_(and_how_many_O_each_has)": "Zn at 2.12 Å (4 O), Ga at 2.21 Å (4 O), In at 2.22 Å (4 O)", "Bader_charge_e": -0.79}], "from_the_chosen_site_Å": 0.21, "film's_change": {"furthest_move": "Ga by 1.58 Å", "move_over_0.5_Å": "1 Ga, 4 O and 2 Zn", "bonds_broken": "1 In–O and 3 Zn–O", "bonds_made": "1 In–O, 1 Ga–O and 3 Zn–O"}, "atoms_within_3.5_Å_xyz": "F 0.00 0.00 0.00; Zn 0.99 1.22 -1.43; Ga -1.94 0.79 -0.71; In 0.35 -0.14 2.18; O -0.83 2.21 -1.13; O -2.38 0.95 1.07; O -0.10 -2.17 1.86; O -2.44 -0.95 -1.28; O 1.86 2.37 0.04; O -0.47 -0.11 -3.02; O 0.24 2.09 2.24; Zn 0.07 3.25 0.38; O 2.49 0.11 -2.13; O 2.41 0.04 2.46", "its_own_atoms'_wavenumbers_cm⁻¹": [327, 234, 211], "formation_energy_eV": {"r²SCAN": -1.76, "HSE06": -1.44, "DD-PBE0": -1.04, "HISS": -0.99, "HSE06, relaxed": -1.39}, "of_which_the_images'_correction_in_r²SCAN_eV": 0.11, "to_add_for_a_free_energy_eV": {"against": "1 bar of F₂ and 0.2 bar of O₂"}}, {"charge": "−1", "starting_structures": "45, of which 38 shared their charge with a band, or had no bond to hold it", "it_is": "a fluoride ion, with two electrons trapped near it", "its_anions": [{"atom": "F", "its_metals_(and_how_many_O_each_has)": "Zn at 2.18 Å (5 O), In at 2.20 Å (4 O), Ga at 2.33 Å (3 O)", "Bader_charge_e": -0.82}], "trapped_electrons": {"of_the_highest_filled_level": "Ga with 3 O has 24% (and gains 0.67 e), Zn with 4 O has 9% (and gains 0.16 e)", "closest_of_those_metals": "Ga–Zn at 2.79 Å, against 3.61 in the perfect film"}, "from_the_chosen_site_Å": 0.46, "film's_change": {"furthest_move": "O by 0.73 Å", "move_over_0.5_Å": "1 O", "bonds_broken": "1 In–O", "bonds_made": "1 In–O"}, "atoms_within_3.5_Å_xyz": "F 0.00 0.00 0.00; Zn 1.07 0.99 -1.62; In 0.32 -0.30 2.15; Ga -0.43 -1.76 -1.47; Ga -2.08 0.73 -0.89; O -0.98 2.13 -1.41; O -2.42 0.99 0.90; O -0.08 -0.24 -2.78; O -2.21 -1.09 -1.33; O 1.64 2.27 -0.09; O -0.17 -2.31 1.76; O 0.20 1.92 2.29; Zn -0.09 3.20 0.00; O 2.36 -0.10 2.23; Ga -1.63 2.20 2.05; Zn 0.86 -3.28 0.47", "its_own_atoms'_wavenumbers_cm⁻¹": [324, 224, 176], "trapped_electrons'_Kohn–Sham_level_from_the_conduction_edge_eV": {"r²SCAN": 0.25, "HSE06": -0.08, "DD-PBE0": -0.82, "HISS": -0.32, "HSE06, relaxed": -0.49}, "formation_energy_eV": {"r²SCAN": 0.79, "HSE06": 0.76, "DD-PBE0": 0.42, "HISS": 0.69, "HSE06, relaxed": 0.69}, "of_which_the_images'_correction_in_r²SCAN_eV": 0.07, "to_add_for_a_free_energy_eV": {"against": "1 bar of F₂ and 0.2 bar of O₂"}}], "between_the_charges'_forms_in_r²SCAN_Å": {"+1 and −1": 0.3}, "levels_from_the_conduction_edge_eV": {"(+1/−1)": {"r²SCAN": 1.27, "HSE06": 1.1, "DD-PBE0": 0.73, "HISS": 0.84, "HSE06, relaxed": 1.04}}, "stablest_of_these_charges_at_the_conduction_edge,_before_any_hop": {"r²SCAN": "+1", "HSE06": "+1", "DD-PBE0": "+1", "HISS": "+1", "HSE06, relaxed": "+1"}, "those_methods_agree_on_it": true, "notes": ["At charge +1, this is the form into which it settled while its hops were searched, 0.12 eV under the first search's lowest in r²SCAN. ", "At charge −1, in r²SCAN and HSE06, the highest filled level lies over the conduction edge or within 0.3 eV of it, so in a larger cell the band may take its electrons.", "In r²SCAN, HSE06, DD-PBE0, HISS and relaxed HSE06 it's a shallow donor here, unless the ion can leave its site behind, and this form at −1 is at most metastable."], "note_on_the_runs": "A run of rough relaxations has up to four, with the time of all and the steps of the longest.", "run_times": ["rough r²SCAN relaxations of a search, in our DFT code, 36 runs (168 atoms): 90 to 2,580 s each on 4 vCPUs (AMD EPYC, AMD EPYC 9755, Intel Xeon).", "relaxations with a learned potential, and not DFT (168 atoms): 6 s on one shared H100.", "r²SCAN relaxation and single point, in our DFT code, 4 runs (168 atoms): 191 to 309 s each on 8 vCPUs (AMD EPYC, AMD EPYC 9755).", "single points in HSE06, DD-PBE0, HISS, with the search for lower states, in our DFT code, 3 runs (168 atoms): 40 to 47 s each on one H100.", "HSE06 relaxation and single point, in our DFT code, 3 runs (168 atoms): 22 to 29 s each on one H100.", "r²SCAN force constants by finite differences, in our DFT code, 4 runs (168 atoms): 245 to 434 s each on 8 vCPUs (AMD EPYC, AMD EPYC 9755, Intel Xeon).", "the molecule F₂ in each method, with its modes, in our DFT code (2 atoms): 120 s on 8 vCPUs (AMD EPYC).", "the molecule O₂ in each method, in our DFT code (2 atoms): 231 s on 8 vCPUs (AMD EPYC).", "rough r²SCAN relaxations of a search, in our DFT code (168 atoms): 43 s on 8 vCPUs (AMD EPYC).", "r²SCAN relaxation and single point, in our DFT code (168 atoms): 13 s on one H200.", "single points in HSE06, DD-PBE0, HISS, with the search for lower states, in our DFT code (168 atoms): 38 s on one H200.", "HSE06 relaxation and single point, in our DFT code (168 atoms): 26 s on one H200.", "single points in r²SCAN, HSE06, DD-PBE0, HISS, with the search for lower states, in our DFT code (168 atoms): 134 s on one H200.", "single points in HSE06, with the search for lower states, in our DFT code (168 atoms): 43 s on one H200."]}